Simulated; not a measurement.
{"formula": "RbC3O3", "space_group": "C2/m", "property": "refractive index and optical absorption", "method": {"name": "r²SCAN by independent particles, moved to HSE06's gap, without excitons, local fields, phonons or spin–orbit coupling", "program": "dft", "known_error": "In our tests on 54 crystals with direct gaps over 1.2 eV, it missed the refractive index measured below the gap by 3% on average, while Abbe numbers were about a quarter too high, and absorption near the edge was often only half the measured."}, "notes": ["Local fields, which are strong in a molecule or a molecular ion, would lower the index most along its bonds, and can halve the birefringence, though they hardly changed a carbonate's.", "The onsets share the error of HSE06's gap. In our tests on 150 semiconductors to which it gave 1 to 4 eV, HSE06 missed the measured gap by 0.3 eV on average, and was up to about 1 eV too narrow in ionic ones.", "The remaining notes are on the crystal's structure and ground state.", "The gap in r²SCAN is typically 20 to 30% too narrow, by our tests."], "structure": {"cell": {"a": 12.476, "b": 8.4, "c": 3.765, "beta": 97.91}, "sites": [["Rb", "4i", 0.1621, 0, 0.5859], ["C", "4g", 0, 0.3232, 0], ["C", "8j", 0.0891, 0.4119, 0.8689], ["O", "4g", 0, 0.1754, 0], ["O", "8j", 0.1643, 0.3395, 0.7573]], "relaxed_in": "r²SCAN", "starting_structure": "a measured one from the Crystallography Open Database"}, "values": {"refractive_index_at_long_wavelengths": 2.26, "electronic_permittivity": 5.33, "refractive_index_at_589_nm": 2.4, "refractive_index_at_589_nm_by_polarisation": {"along b": 3.56, "at 24° from c": 1.59, "at 32° from a": 2.12}, "birefringence_at_long_wavelengths": 1.037, "birefringence_at_589_nm": 1.972, "abbe_number": null, "onset_of_direct_absorption_at_1_per_μm_eV": 1.55, "onset_above_band_gap_eV": 0.0, "onset_of_direct_absorption_at_10_per_μm_eV": 1.65, "direct_absorption_at_589_nm_per_μm": 56, "efficiency_of_an_ideal_solar_cell_0.5_μm_thick_by_direct_absorption_percent": 30.1}, "ground_state": {"method": "r²SCAN", "program": "dft", "energy_above_hull_meV_per_atom": 264, "magnetic_order": "none"}, "notes_on_the_results": {"notes": ["Every transition is moved up by 0.39 eV, which makes the least direct gap 1.55 eV, as in HSE06. That is also its band gap.", "The transition across r²SCAN's least direct gap, at Γ, is weak: its Kane energy 2|p|²/m is 0.63 eV, as a mean over polarisations. No transition at that point up to 3.0 eV higher has a mean Kane energy of 1 eV.", "Some polarisation reaches 1 per μm at 1.55 eV, and at 1.85 eV all of them do, a spread of 0.30 eV. The first polarisation lies at 35° from a and the last at 42° from c, 89° apart.", "Up to 9 eV, the mean ε₂, smoothed, has peaks of 15 at 2.1 eV and 4.5 at 5.8 eV.", "Light of 589 nm lies above the direct gap, so the index there is the real part of a complex one, which we haven't tested and which can change fast with the wavelength. The mean index doesn't rise from 656 nm to 486, where it is 3.40 and 1.03, so it has no Abbe number.", "The mean indices, the absorption, its onsets and the efficiency are from n and k averaged over the three principal polarisations, whose permittivities are the eigenvalues of the complex tensor. The electronic permittivity is the mean of those eigenvalues in the static limit, and so needn't be the mean index squared. At 589 nm the three polarisations have indices of 1.62, 2.01 and 3.56, and coefficients 4πk/λ of 9.5, 45 and 112 per μm. The principal polarisations aren't all linear here, so their indices differ from those of linear ones, which give the birefringence. The onsets that are given for single polarisations are for linear ones, which needn't be these. Where the polarisations differ much, a real film or powder can be far from their mean, depending on its grains' size and orientation. Strong transitions at lower photon energies push at least one polarisation's ε₁ near or below zero there. Local fields and those transitions' lifetimes would move and weaken that resonance, so the values at this wavelength are only rough.", "Sunlight (AM1.5G) offers 27.4 mA/cm² above the band gap of 1.55 eV, of which a film 500 nm thick on a mirror, with no reflection at its front, absorbs 26.2. With only the radiative loss of a perfect absorber with that gap, a film's efficiency would be 30.1%.", "At photon energies where a polarisation has a negative ε₁ and an ε₂ under 0.05, it reflects light and hardly absorbs it, so its k counts as zero in the absorption, the onsets and the efficiency."]}, "run_times": {"this_property": ["HSE06 single point with band energies (14 atoms, 105 k-points, bands at 10 k-points): 27 s on 16 vCPUs (AMD EPYC).", "r²SCAN single point with independent-particle optics, 2 runs (14 atoms, 96 k-points): 11 s (1 k-point for the optics, 19 empty bands) and 2.7 min (43 empty bands) on 4 vCPUs (AMD EPYC).", "Together these used 19 vCPU-minutes."]}}